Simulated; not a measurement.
{"formula": "SrGa2Si2O8", "space_group": "P2_1/c", "property": "point defect", "of": {"defect": "Er on Sr's site"}, "method": {"name": "r²SCAN supercell at one k-point, searched from several starting structures in PBEsol, corrected for its size, and set against HSE06's band edges, with the 4f electrons of Er held in the core, as many as Er³⁺ has", "program": "VASP 6.6.1, with our DFT code for the band edges and the permittivity, and pydefect 0.10.1 for the correction", "known_error": "This sort of defect wasn't checked systematically, but donors' levels deeper than 0.1 eV were 0.4 eV from measured ones on average, and anion vacancies' 0.6 eV; any level at which the 4f shell of Er gains or loses an electron is missing, and so is any charge that needs one; formation energies were 0.5 eV off for Schottky and Frenkel pairs, nearly all in halides, and a like calculation of neutral oxygen vacancies was 0.8 eV off."}, "notes": ["Charges from +1 to −1 were calculated, in a supercell of 104 atoms whose images lie 12.2 Å apart. There, at one mean-value k-point, away from Γ, VASP relaxed eleven defect structures with PBEsol, and then, with r²SCAN, the best at each charge that the defect held. A relaxation stops, often at its first step in the second functional, once it is predicted to gain under 4 meV more in the first or 8 meV in the second, and that gain is counted. One that runs out of steps may have up to 50 meV left. The size correction (after Kumagai and Oba) uses a static permittivity of 6.5 to 7.1 by axis.", "The remaining notes are on the crystal's structure and ground state.", "The gap in r²SCAN is typically 20 to 30% too narrow, by our tests."], "caution": "Some of these results are doubtful; see the notes after them.", "values": {"host_band_gap_eV": 5.97, "stable_charges": [1, 0, -1], "transition_levels": [{"charges": "+1/0", "above_valence_band_eV": 5.03, "below_conduction_band_eV": 0.93, "kind": "electron localised at the defect"}, {"charges": "0/-1", "above_valence_band_eV": null, "below_conduction_band_eV": null}], "formation_energy_with_fermi_level_at_valence_band_top_eV": {"+1": -2.41, "0": 2.62, "-1": 8.16}, "formation_energy_with_fermi_level_in_mid_gap_eV": 0.57, "growth_for_these_energies": {"favours_the_defect": "most", "chemical_potentials_from_elements_at_0_K_eV": {"Er": -5.4, "Sr": -4.27}, "in_equilibrium_with": ["solid Ga₂O₃ from the Materials Project", "solid SiO₂ from the Materials Project", "solid GaO from our own calculations", "solid Er₂Si₂O₇ from the Materials Project"]}, "unpaired_electrons_outside_4f_shells": {"+1": 0, "0": 1, "-1": 0}, "capture_of_a_carrier": {"charge_before": 0, "captures": "hole", "zero_phonon_line_eV": 5.03, "relaxation_energy_eV": 2.13, "mean_phonon_energy_meV": 56, "huang_rhys_factor": 37.9, "classical_barrier_to_nonradiative_capture_eV": 0.99, "emission_peak_if_radiative_eV": 2.9, "emission_width_at_300_K_eV": 0.91}}, "structure": {"cell": {"a": 8.406, "b": 9.512, "c": 9.01, "beta": 90.72}, "sites": [["Sr", "4e", 0.2484, 0.0865, 0.1113], ["Ga", "4e", 0.0731, 0.6902, 0.0534], ["Ga", "4e", 0.4305, 0.0747, 0.7282], ["Si", "4e", 0.0595, 0.0817, 0.7435], ["Si", "4e", 0.4463, 0.7008, 0.062], ["O", "4e", 0.0115, 0.0689, 0.3098], ["O", "4e", 0.0593, 0.6285, 0.6232], ["O", "4e", 0.0635, 0.1932, 0.6074], ["O", "4e", 0.2365, 0.0741, 0.8197], ["O", "4e", 0.2747, 0.6441, 0.0067], ["O", "4e", 0.4261, 0.1965, 0.5727], ["O", "4e", 0.4382, 0.6363, 0.6193], ["O", "4e", 0.4842, 0.0985, 0.3058]], "relaxed_in": "r²SCAN", "starting_structure": "a calculated one from the Materials Project"}, "ground_state": {"method": "r²SCAN", "program": "our DFT code", "energy_above_hull_meV_per_atom": 0, "magnetic_order": "none"}, "notes_on_the_results": {"notes": ["Aligned by the mean electrostatic potential, HSE06's valence-band top lies 0.85 eV below r²SCAN's, and its conduction-band bottom 0.36 eV above r²SCAN's, whose gap is 4.76 eV with the supercell's settings. Unless it is said below, a deep level stays put while those edges move, so its depth changes by that edge's shift.", "At the level (+1/0) the electron is localised on a single Ga (one with 4 O neighbours). Its energy is taken from the orbital that it fills, in the distorted cell with that orbital empty, since r²SCAN would spread it out, and moves with the conduction-band bottom from r²SCAN to HSE06. The level (0/−1) isn't settled, since if the localised electron comes out too deep, it comes out too near the conduction band. The crossing (+1/−1) doesn't depend on that, and lies 5.29 eV above the valence-band top.", "At a charge of +1, it has 7 O at 2.38 to 2.51 Å, where Sr had 7 O at 2.57 to 2.70 Å. At a charge of −1, it has 7 O at 2.04 to 2.64 Å, where Sr had 7 O at 2.57 to 2.70 Å, and one O atom has moved 1.3 Å off its site. At a charge of 0 the defect has the localised electron. 47% of its orbital is on one Ga, with 36% in all on three O nearby. The Ga's 4 bonds to O, of 1.82 to 1.87 Å, lengthen by between 0.09 and 0.39 Å. The Ga moves 0.22 Å relative to those neighbours.", "At a charge of 0 the defect can capture a hole from the valence-band top, which frees 5.03 eV. The atoms then move, by 4.0 amu^½ Å in mass-weighted distance, and give 2.13 eV to phonons, so the emission peaks at 2.90 eV. Of that relaxation, 0.37 eV is the correction for the cell's size, mostly for the ions' polarisation beyond it. The motion and its forces are only those within the cell. By the forces that set off that motion, the phonons' mean energy is 56 meV, and so the Huang–Rhys factor is 38. That makes the band 0.81 eV wide at half its height in the cold, and 0.91 eV at 300 K. The two states' parabolas cross 0.99 eV up, which is the classical barrier to capture without light. Any error in HSE06's gap passes into these energies. Stiff modes rule the phonons' mean energy, so the Huang–Rhys factor is a lower bound. This isn't the light of a transition within Er's own d or f shells, which wasn't calculated. The hole is taken from its band's edge, though by this method it first traps itself in this crystal, by 0.92 eV, which would lower the zero-phonon line by as much. In our tests in GaN, this method's emission peaks were 0.15 to 0.9 eV too low.", "The 4f electrons of Er are held in the core, so any band edge, level or trapping that they would bring is left out. At a charge of −1 the extra electrons spread widely from each of the search's usual starting structures that settled in PBEsol, whose conduction band lies too low. So four distorted starting structures were relaxed again at a k-point where that band lies 0.51 eV higher. The lowest structure that kept those electrons localised was relaxed in r²SCAN at the usual k-point, and kept them there too.", "These numbers aren't settled, and are only for information. Counted from the valence-band top, the runs put the level (0/−1) at 5.54 eV.", "O₂ is taken as no richer than at 1000 K and 1 bar, and all else is at 0 K. With the Fermi level less than 2.41 eV above the valence-band top its energy is below zero, so it would form until it had pushed the Fermi level back.", "The charge 0 is stable by only 0.25 eV, which is within this method's error, so it may not be stable at all. Only the nearest neighbours are listed, so longer bonds may be left out. HSE06 often makes so wide a gap too narrow, by a few tenths of an eV or, in the widest, by over 2 eV, so levels may lie further from one edge or both than is given, and one just inside the true gap may be missed. The edges' error also passes into the formation energies of charged states, and of those with a shallow or localised carrier.", "The remaining notes are on the crystal's structure and ground state.", "Learned potentials relaxed some other structures of this formula and put them higher, and DFT didn't calculate them, so one may still be lower."]}, "run_times": {"this_property": ["Our DFT code, r²SCAN single point (52 atoms, 16 k-points): 17 s on 16 vCPUs (Intel Xeon).", "Our DFT code, HSE06 single point (52 atoms, 8 k-points): 2.5 min on 32 vCPUs (Intel Xeon).", "Our DFT code, r²SCAN single point with band energies (52 atoms, 36 k-points, bands at 4 k-points): 33 s on 16 vCPUs (Intel Xeon).", "Our DFT code, r²SCAN DFPT Γ-point phonons, permittivity and Born charges with their ground state (52 atoms, 16 k-points, further k-points of its own for the field's response): 5.0 min on 16 vCPUs (Intel Xeon).", "pydefect, finite-size charge corrections, 19 runs: 2 to 3 s each on 4 vCPUs, summing to 47 s.", "Its runs, timed or not, include those on the perfect crystal, and any on an element, but not those behind its hull of competing phases."]}}